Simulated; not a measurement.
{"formula": "Gd2Tl", "space_group": "P6_3/mmc", "property": "Bader charges", "method": {"name": "r²SCAN, with Bader's analysis of the density", "program": "our DFT code", "known_error": "In our tests on over 100 crystals, our DFT code's and VASP's mean charges of an element differed by 0.01 e in the median, and by about 0.3 e at most, in perchlorates, where our DFT code's match a calculation with all the electrons."}, "notes": ["Sites are numbered by element in the order of the structure's list, and are given only where an element's atoms differ by 0.05 e or more.", "A Bader charge is not an oxidation state: in a salt it's usually smaller, and in an alloy it also counts how the atoms share the space.", "Our own script averages the atoms' charges, and gives any maximum of the density on a bond between two like atoms of a non-metal or metalloid to those atoms.", "Electrons between the atoms, as in an electride, count as an atom's unless the density has a maximum there.", "The values leave out spin–orbit coupling.", "The remaining notes are on the crystal's structure and ground state.", "r²SCAN can choose the wrong magnetic order in a metal."], "caution": "The crystal's structure or ground state is in some doubt; see the notes after the results.", "values": {"mean_charges_e": {"Gd": 1.0, "Tl": -2.01}, "charges_of_unlike_sites_e": {"Gd1": 0.86, "Gd2": 1.14}, "mean_basin_volumes_Å3": {"Gd": 23.4, "Tl": 40.3}}, "structure": {"cell": {"a": 5.457, "c": 6.757}, "sites": [["Gd", "2a", 0, 0, 0], ["Gd", "2c", "1/3", "2/3", 0.25], ["Tl", "2d", "1/3", "2/3", 0.75]], "relaxed_in": "r²SCAN", "starting_structure": "a measured one from the Crystallography Open Database"}, "ground_state": {"method": "r²SCAN", "program": "our DFT code", "energy_above_hull_meV_per_atom": 0, "magnetic_order": "antiferromagnetic"}, "notes_on_the_results": {"notes": ["The remaining notes are on the crystal's structure and ground state.", "In its magnetic order, a distortion strains the crystal by up to 1.0% and shifts atoms by up to 0.04 Å, which is averaged out in the structure that is given."]}, "run_times": {"this_property": ["Our DFT code, r²SCAN single point with Bader charges (12 atoms, 400 k-points, spin-polarised): 59 s on 16 vCPUs (AMD EPYC)."]}}